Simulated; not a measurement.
{"formula": "CrNbF6", "space_group": "I4/mmm", "property": "effective masses", "method": {"name": "r²SCAN+U without spin–orbit coupling or phonons, as the bare bands' conductivity masses, averaged over each edge's carriers at 300 K", "program": "The DFT code and BoltzTraP2 26.3.1"}, "notes": ["A carrier's mass is the harmonic mean over directions.", "The distance to the next band is the least at one k-point, among the states within 0.1 eV of the edge.", "The moments are held in their order, which a real crystal may have lost at 300 K. Another order, even of nearly the same energy, can halve or double a heavy mass.", "Values are capped at 50 mₑ. A heavier mass is only rough, and the interpolation's noise can make it far too light.", "These masses can depend strongly on the U, and with the same U two codes differed by a quarter in one of our tests. Real carriers in such a crystal may hop as small polarons, which are left out.", "The remaining notes are on the crystal's structure and ground state.", "A real form can lie above another if it is made at high pressure or temperature. DFT can also misrank two forms, as r²SCAN puts rutile above anatase, and hcp Co above bcc.", "r²SCAN+U can choose the wrong magnetic order, or give one to a crystal that really has none."], "caution": "Some of these results are doubtful; see the notes after them.", "structure": {"cell": {"a": 5.659, "c": 8.59}, "sites": [["Cr", "2a", 0, 0, 0], ["Nb", "2b", 0, 0, 0.5], ["F", "4e", 0, 0, 0.2774], ["F", "8h", 0.2474, 0.2474, 0]], "relaxed_in": "r²SCAN+U (U = 1 eV on Cr)", "starting_structure": "a calculated one from the Materials Project"}, "values": {"electron_mass_mₑ": 49, "electron_masses_by_direction_mₑ": {"in the ab plane": "over 50", "along c": 34}, "electron_density_of_states_mass_mₑ": 32, "effective_density_of_conduction_states_at_300_K_per_cm3": 4.5e+21, "distance_to_the_next_conduction_band_of_its_spin_eV": 0.0, "hole_mass_mₑ": 6.9, "hole_masses_by_direction_mₑ": {"in the ab plane": 4.6, "along c": "over 50"}, "hole_density_of_states_mass_mₑ": 7.8, "effective_density_of_valence_states_at_300_K_per_cm3": 5.4e+20, "distance_to_the_next_valence_band_of_its_spin_eV": 0.43}, "ground_state": {"method": "r²SCAN+U", "program": "dft", "energy_above_hull_meV_per_atom": 41, "magnetic_order": "antiferromagnetic"}, "notes_on_the_results": {"notes": ["Electrons: 63 mₑ in the ab plane and 33.7 along c, with a harmonic mean of 48.6. Their density-of-states mass, with all bands and valleys, is 32.0 mₑ. Two bands of one spin meet at the edge.", "Holes: 4.57 mₑ in the ab plane and over 100000 along c, with a harmonic mean of 6.85. Their density-of-states mass, with all bands and valleys, is 7.75 mₑ. At the edge's own wavevector, the next band of its spin lies 0.82 eV lower. Among the states within 0.1 eV of the edge, that vertical distance falls to about 0.43 eV.", "The gap of these bands, 0.93 eV, is well under HSE06's, 2.49, but HSE06 can overstate the gaps of such compounds, so either may be the nearer.", "The magnetic cell is twice as large as the crystal's primitive cell. That folds the bands, so the next band can be the same one, brought from another wavevector.", "The remaining notes are on the crystal's structure and ground state.", "Another structure of this formula, one built by analogy with a form of NbVF₆, in space group P-1, lies 9 meV per atom below the crystal.", "The crystal has moments on Nb, which has no U, and in our tests on such compounds the gap in r²SCAN+U was typically a third of HSE06's."], "on_the_method": {"known_error": "We have no test on magnets or on bands as narrow as its electrons' and holes', whose masses depend strongly on the functional and the U, and whose real carriers often hop as small polarons."}}, "run_times": {"this_property": ["r²SCAN+U single point with band energies, 4 runs (16 atoms, 150 k-points, spin-polarised): from 10 s (bands at 30 k-points) to 46 s (bands at 320 k-points) on 16 vCPUs (AMD EPYC), summing to 2.2 min.", "r²SCAN+U single point with band energies (16 atoms, 150 k-points, bands at 1 k-point, spin-polarised): 29 s on 4 vCPUs (AMD EPYC).", "BoltzTraP2, band interpolation and Boltzmann transport (16 atoms, 8 bands, 106 irreducible k-points): 4 s on 4 vCPUs (AMD EPYC).", "Together these used 37 vCPU-minutes."]}}